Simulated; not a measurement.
{"property": "capture of carriers at a defect's level", "host": "wurtzite GaN", "formula": "GaN", "space_group": "P6_3mc", "defect": "Pd on a site of Ga", "symbol": "Pd_Ga", "level": "(-1/-2)", "series": ["Capture at the levels of Pd_Ga in wurtzite GaN", "Capture at the (-1/-2) level of Pd_Ga in wurtzite GaN, alone and with a neighbouring defect", "Capture at the (-1/-2) level of defects on a site of Ga in wurtzite GaN", "Capture at the (-1/-2) level of Pd on a cation's site, in several hosts"], "method": "Every value is calculated by DFT, and not measured, in our plane-wave PAW DFT code. Each is under its method's name: the screened hybrid HSE06; DD-r²SCAN, which is r²SCAN with a share of 1/ε∞ = 0.184 of unscreened exact exchange; the middle-range hybrid HISS; or plain r²SCAN, whose gap is too narrow. The cell has 156 sites, on r²SCAN's lattice, with one mean-value k-point and smooth cutoffs centred on 480 eV (HSE06 and HISS) and 510 eV (DD-r²SCAN and r²SCAN). Each charge's start came from a search of many sites, shapes and spins in r²SCAN and HSE06. HSE06 relaxed those starts. To find two states that a downhill path joins, one charge's structure is then given the other charge and relaxed. Each method relaxed both states at those spins, and followed each along the line through the minima, with closed shells kept unpolarised. Lower electronic states were searched for at both minima's structures, and not at the other points. The points take a looser SCF tolerance than the default, which moved a test's energy by under 0.2 meV. Where the carrier leaves its orbital on the defect, the difference of the two curves is extended as a straight line. Levels have Kumagai and Oba's correction (Phys. Rev. B 89, 195205), and count from that method's own band edges. The ions beyond the cell are added, as a second vibration that a point charge displaces, to the relaxation energies, Huang–Rhys factors, light, barriers and cross-sections. Cross-sections follow Alkauskas, Yan and Van de Walle (Phys. Rev. B 90, 075202), on each method's anharmonic curves. All take HSE06's electron–phonon coupling with the bands within 26 meV of the edge, uncorrected for the cell's charge, and a point charge's Sommerfeld factor at HSE06's harmonic mean mass. That analysis is by our own code. There is no spin–orbit coupling, dispersion term, vibrational entropy or narrowing of the gap by vibrations.", "lab_check": {"result": "This kind missed most of the marks that were set before it was compared with measurements. Only its levels passed. The figures are HSE06's, mostly for Si, Ge and GaN, and no gate oxide or silicon nitride was checked.", "levels": "Passed in HSE06 and DD-r²SCAN, and missed in the other two. 55 of 57 were found, and missed by 0.13 eV on average (10% of the gap), and by up to 0.67. DD-r²SCAN's missed by 0.13, HISS's by 0.18 and r²SCAN's by 0.28. Differences within a host missed by 0.14 eV, which is 90% of their mean size, though those over 0.2 eV had the right sign in 93% of pairs. The only three in oxides (Ga₂O₃ and ZnO) were all about 0.4 eV too shallow (34 to 71% of their depth). HSE06's gaps of GaN and AlN are 8% too narrow, and the other hybrids' 5 to 16% too wide. Oxides' gaps may be further off.", "relaxation_energies": "Missed. 20 were too large by 0.17 eV on average (53% of the measured mean), as an offset and not a factor, and the other hybrids' were larger still. In GaN about 0.07 eV of that comes from how the measured ones are defined. Changes within a host were good to 28%, and those over 0.1 eV had the right sign in 96% of pairs. Ten phonon energies were 37% too low, largely as they leave out the ions beyond the cell.", "light": "Missed. All 16 energies were too low, by 0.45 eV on average (17%; DD-r²SCAN's missed by 12% and HISS's by 11%) and by up to 1.3 in ZnO, though changes over 0.2 eV within a host all had the right sign. Ten widths in GaN were within 11% on average, but their order was unreliable.", "cross_sections": "Missed badly. 30 of 44 got a value. The 16 that release under three times their relaxation energy were off by a median factor of 10, and by up to 10⁵. The other 14 were off by a median factor of about 6,000, and by up to 10¹⁰ or more, nearly all too low, as were all 7 at attractive centres.", "barriers": "Missed. The cross-sections' own had a value for only 11, which missed by 0.02 eV on average, or as much as their size. Of the 16 classical barriers on the curves, 8 were under 0.1 eV, and the rest were 0.12 to 2.3 eV. So a high barrier or a small cross-section here doesn't show that the real capture is slow."}, "known_error": "A random sample, of 69 levels of 25 defects, was repeated in HSE06 in a cell about twice as large, at one k-point. In gaps over 2 eV the levels moved by 0.3% of the gap on average, the relaxation energies by 1.5% of their mean and the barriers by 5% of theirs. In narrower gaps those were 1.3%, 7% and 27%, the last mostly in a few cases. Cross-sections typically moved under twofold, but at worst by over 10⁵ (in Ge). By the later, fuller set of those repeats, about one in nine distances between the minima, and one in seven Huang–Rhys factors, moved by 10% or more. Searching 26 crossings in all coordinates changed their barriers by about 20% of their mean, and lowered 5 by over 0.1 eV. In a small cell, VASP's HSE06 repeated 172 sums of the two relaxation energies to 0.3% of their mean in the wider gaps, and to 0.5% in the narrower. In one more it ended in another electronic state, and was 55% higher. A barrier that rests on an extended curve is rough. Searching 47 defects again, with three times the random moves, found a state that was over 0.1 eV lower at 5 of their 154 stable charges (3%), all in oxides.", "definitions": "Q is the mass-weighted distance along the straight line from the higher charge's minimum (x = 0) to the lower's (x = 1). A charge's relaxation energy is its energy at the other's structure above its own minimum. Its phonon energy is from the cell's curvature along Q about that minimum, and its Huang–Rhys factor counts the phonons in its relaxation. A barrier on the curves is the least classical energy at which the two states meet, with the carrier at its band's edge. Tunnelling or a crossing off the line can make a real activation energy far lower, and a repulsive centre's field adds to it. Marcus's is (released − λ)²/4λ, for the mean relaxation energy λ, where the two are within twofold. A capture is inverted if it releases more than the final charge's relaxation energy. Light's energies are vertical ones, between the level and that band's edge. They're given where they lie in the gap and both charges keep the carrier on the defect, and don't show that it glows. A width is at half height, for a Gaussian. It takes one vibration along the line for all those in the cell, and so is narrower than they would give wherever soft and stiff ones both take part. A cross-section is for direct capture by many phonons alone, into one final structure, and is the coefficient over √(3kT/m), with the density-of-states mass. It leaves out capture through excited or hydrogen-like states, other vibrations, Auger capture and light, so a real one can be far larger. The carrier is taken to be in its band, though many oxides trap holes by themselves. A host's atom between the sites, with an empty site beside it, has sometimes just swung aside by about 1 Å, with its bonds whole. A small v is a vacancy.", "notes_with_values_in_HSE06_unless_they_name_another_method": ["Some of these results are doubtful; see the notes after them."], "band_gap_eV": {"HSE06": 3.21, "DD-r²SCAN": 3.69, "HISS": 4.06, "r²SCAN": 2.36}, "level_above_valence_band_eV": {"HSE06": 2.98, "DD-r²SCAN": 3.26, "HISS": 3.3, "r²SCAN": 2.53}, "distance_between_the_minima_u½Å": {"HSE06": 1.53, "DD-r²SCAN": 1.59, "HISS": 1.33, "r²SCAN": 4.46}, "longest_move_of_an_atom_Å": {"HSE06": 0.14, "DD-r²SCAN": 0.14, "HISS": 0.14, "r²SCAN": 0.39}, "part_of_each_relaxation_energy_from_ions_beyond_the_cell_eV": 0.14, "states": [{"charge": -1, "net_spin_μB": 2, "structure_in_HSE06": "One Pd lies on a 4-fold site of Ga, with 4 N at 2.13 to 2.20 Å.", "relaxation_energy_eV": {"HSE06": 0.54, "DD-r²SCAN": 0.56, "HISS": 0.61, "r²SCAN": 0.62}, "phonon_energy_meV": {"HSE06": 39, "DD-r²SCAN": 38, "HISS": 49, "r²SCAN": 16}, "Huang_Rhys_factor": {"HSE06": 12.0, "DD-r²SCAN": 12.0, "HISS": 11.0, "r²SCAN": 32.0}}, {"charge": -2, "net_spin_μB": 1, "structure_in_HSE06": "One Pd lies on a 4-fold site of Ga, with 4 N at 2.14 to 2.28 Å.", "relaxation_energy_eV": {"HSE06": 0.53, "DD-r²SCAN": 0.54, "HISS": 0.6, "r²SCAN": 0.48}, "phonon_energy_meV": {"HSE06": 36, "DD-r²SCAN": 36, "HISS": 45, "r²SCAN": 15}, "Huang_Rhys_factor": {"HSE06": 12.0, "DD-r²SCAN": 13.0, "HISS": 12.0, "r²SCAN": 23.0}}], "electron_capture": {"reaction": "Pd_Ga(-1) + e⁻ → Pd_Ga(-2)", "centre": "repulsive", "energy_released_eV": {"HSE06": 0.23, "DD-r²SCAN": 0.43, "HISS": 0.76, "r²SCAN": -0.17}, "barrier_on_the_curves_eV": {"HSE06": 0.04, "DD-r²SCAN": 0.01, "HISS": 0.01}, "Marcus's_barrier_eV": {"HSE06": 0.04, "DD-r²SCAN": 0.01, "HISS": 0.01, "r²SCAN": 0.24}, "emitted_light_eV": {"HISS": 0.16}, "absorbed_light_that_frees_the_carrier_eV": {"HSE06": 0.77, "DD-r²SCAN": 0.99, "HISS": 1.37, "r²SCAN": 0.45}, "doubts_on_the_cross_section": "The coupling along the line is very weak, as it is where symmetry forbids it, so other vibrations, or a band just past the edge, may carry the capture.", "direct_multiphonon_cross_section_at_300_K_cm²": {"HSE06": 9.3e-21}, "in_HSE06": {"coupling_eV_per_u½Å": 0.002, "coupling_taken_at": "Pd_Ga(-1)", "Sommerfeld_factor_at_300_K": 0.034, "coefficient_at_300_K_cm³_per_s": 2.4e-13, "cross_section_cm²": {"150 K": 2.3e-21, "450 K": 1.8e-20}, "its_activation_energy_near_300_K_eV": 0.05}}, "hole_capture": {"reaction": "Pd_Ga(-2) + h⁺ → Pd_Ga(-1)", "centre": "attractive", "energy_released_eV": {"HSE06": 2.98, "DD-r²SCAN": 3.26, "HISS": 3.3, "r²SCAN": 2.53}, "barrier_rests_on_an_extended_curve_in": "HSE06, DD-r²SCAN, HISS and r²SCAN", "barrier_on_the_curves_eV": {"DD-r²SCAN": "over 2.5", "HISS": "over 2.5"}, "Marcus's_barrier_eV": {"HSE06": "over 2.5", "DD-r²SCAN": "over 2.5", "HISS": "over 2.5", "r²SCAN": 1.78}, "emitted_light_eV": {"HSE06": 2.44, "DD-r²SCAN": 2.7, "HISS": 2.69, "r²SCAN": 1.91}, "its_width_at_0_K_eV": {"HSE06": 0.39, "DD-r²SCAN": 0.39, "HISS": 0.44}, "absorbed_light_that_frees_the_carrier_eV": {"HISS": 3.9}, "doubts_on_the_cross_section": "In HSE06 the capture releases over three times its relaxation energy, where one vibration gives far too little, and other routes usually take over. An attractive centre often captures much faster through its hydrogen-like states.", "direct_multiphonon_cross_section_at_300_K_cm²": {"HSE06": "under 1e-24", "DD-r²SCAN": "under 1e-24", "HISS": "under 1e-24"}, "in_HSE06": {"coupling_eV_per_u½Å": 0.018, "coupling_taken_at": "Pd_Ga(-1)", "Sommerfeld_factor_at_300_K": 23.0}}, "agreement_between_methods": {"the_level_lies": {"in the gap's upper half": "HSE06, DD-r²SCAN and HISS", "outside the gap": "r²SCAN"}, "the_lower_barrier_on_the_curves_is": {"the electron's": "HSE06, DD-r²SCAN, HISS and r²SCAN"}, "the_electron's_capture_is": {"not inverted": "HSE06, DD-r²SCAN and r²SCAN", "inverted": "HISS"}, "the_hole's_capture_is": {"inverted": "HSE06, DD-r²SCAN, HISS and r²SCAN"}, "range_of_λ_among_the_hybrids_as_percent_of_its_mean": 12}, "atoms_in_HSE06": {"orbital_that_takes_the_carrier": "By Löwdin's projections at x = 0.5 and one k-point, which can make like atoms differ, it has 55% on Pd1 (mostly d), 14% on N3 (mostly p) and 13% on N1 (mostly p), and 2% on the half of the atoms that is furthest from the defect.", "bonds_and_near_distances_that_change_most_Å_from_-1_to_-2": ["N3–Pd1 2.131 → 2.252", "N1–Pd1 2.130 → 2.244", "N4–Pd1 2.202 → 2.280", "N3–Ga3 1.908 → 1.856", "Ga2–N1 1.908 → 1.856", "Ga1–N3 1.915 → 1.872"], "columns": "atom | place at x = 0, in Å from the defect's middle | move to x = 1, in Å | moments at x = 0 and 1, in μB | Bader charges likewise", "nearest_atoms": ["Pd1 | 0.00 0.00 0.00 | -0.06 0.04 0.06 | 1.18 0.72 | 0.65 0.33", "N1 | -1.79 -0.95 -0.66 | -0.09 -0.09 -0.05 | 0.17 0.03 | -1.56 -1.64", "N2 | -0.05 0.03 2.13 | 0.01 -0.01 0.06 | 0.18 0.10 | -1.55 -1.59", "N3 | -0.07 2.03 -0.66 | 0.04 0.13 -0.05 | 0.17 0.03 | -1.56 -1.65", "N4 | 1.81 -1.04 -0.71 | -0.01 0.01 0.00 | 0.04 0.02 | -1.65 -1.65", "Ga1 | -0.04 1.87 -2.57 | 0.01 0.01 0.01 | 0.02 0.01 | 1.69 1.69", "Ga2 | -1.64 -2.73 0.02 | 0.00 -0.01 0.00 | 0.02 0.00 | 1.69 1.69", "Ga3 | 1.55 2.78 0.02 | 0.01 0.00 0.00 | 0.02 0.00 | 1.69 1.69"]}, "curves_in_HSE06": {"columns": "x | Q in u½Å | the cell's energy in eV above its own minimum, of Pd_Ga(-1) | of Pd_Ga(-2). Brackets mark a point that the curve leaves out, as one charge's electrons are changing their state there or before it, and a dash one that wasn't obtained.", "points": ["-2.35 | -3.58 | 2.604 | –", "-1.74 | -2.66 | 1.407 | –", "-1.16 | -1.77 | 0.610 | (1.745)", "-0.58 | -0.88 | 0.148 | 0.975", "0.00 | 0.00 | 0.000 | 0.385", "0.25 | 0.38 | 0.026 | 0.214", "0.50 | 0.76 | 0.104 | 0.094", "0.75 | 1.14 | 0.229 | 0.023", "1.00 | 1.53 | 0.401 | 0.000", "1.61 | 2.45 | (0.900) | 0.133", "2.30 | 3.51 | – | 0.583", "3.05 | 4.66 | – | 1.377", "3.89 | 5.93 | – | 2.572"]}, "host_crystal": {"primitive_cell_Å": ["3.1839 0.0000 0.0000", "-1.5920 2.7574 0.0000", "0.0000 0.0000 5.1846"], "supercell_matrix": [[3, -1, 1], [-2, -3, 2], [1, -2, -2]], "nearest_image_Å": 12.6, "means_over_directions_in_r²SCAN": {"optical_permittivity": 5.43, "static_permittivity": 9.95, "mean_longitudinal_optical_phonon_meV": 91}, "masses_of_one_band_and_valley_in_HSE06": {"electron": {"density_of_states": 0.2, "harmonic_mean": 0.2}, "hole": {"density_of_states": 1.4, "harmonic_mean": 0.51}}}, "notes_on_the_results": {"notes_with_values_in_HSE06_unless_they_name_another_method": ["In r²SCAN an atom ended over 0.25 Å from its start, so the values are for another structure than HSE06's.", "In r²SCAN the level lies outside the gap, so one of the two charges would give up its carrier to a band.", "In r²SCAN the carrier changes its orbital on the defect between the minima. The curves keep to one orbital, so barriers beyond that change are less sure."]}, "run_times": ["HSE06 relaxation and search for lower electronic states in our DFT code, 3 runs (156 atoms): 57 to 60 s each on one H200.", "HSE06 in our DFT code: both charges' relaxations, the points of both curves, and the searches for lower electronic states (156 atoms): 302 s on one H200.", "HSE06 relaxation of the perfect supercell, and band edges in the primitive cell, in our DFT code (156 atoms): 19 s on one H200.", "HSE06 electron–phonon couplings with the band edges in our DFT code (156 atoms): 92 s on one H200.", "DD-r²SCAN in our DFT code: both charges' relaxations, the points of both curves, and the searches for lower electronic states (156 atoms): 350 s on one H200.", "DD-r²SCAN relaxation of the perfect supercell, and band edges in the primitive cell, in our DFT code (156 atoms): 17 s on one H200.", "HISS in our DFT code: both charges' relaxations, the points of both curves, and the searches for lower electronic states (156 atoms): 413 s on one H200.", "HISS relaxation of the perfect supercell, and band edges in the primitive cell, in our DFT code (156 atoms): 28 s on one H200.", "r²SCAN in our DFT code: both charges' relaxations, the points of both curves, and the searches for lower electronic states (156 atoms): 1,336 s on 32 vCPUs (AMD EPYC).", "r²SCAN relaxation of the perfect supercell, and band edges in the primitive cell, in our DFT code (156 atoms): 12 s on one H200."]}